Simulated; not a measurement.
{"formula": "K2Fe(SO4)2·2H2O", "space_group": "P-1", "property": "refractive index and optical absorption", "method": {"name": "r²SCAN+U by independent particles, moved to HSE06's gap, without excitons, local fields, phonons or spin–orbit coupling", "program": "dft", "known_error": "We have no test on magnets, and in our tests on 54 other crystals with direct gaps over 1.2 eV, it missed the refractive index measured below the gap by 3% on average."}, "notes": ["In a magnet one shift for all transitions is crude, and those within an ion's own shell, which colour many such crystals, are missing.", "The onsets share the error of HSE06's gap. In our tests on 44 magnetic insulators of 3d metals, HSE06 missed the measured gap, mostly an edge of absorption, by 0.7 eV on average, and was usually too wide.", "Coordinates of k are in the reciprocal axes of the conventional cell.", "The remaining notes are on the crystal's structure and ground state.", "In our tests on oxides, the gap in r²SCAN with a U missed measured ones by 0.5 eV on average, and was about as often too wide as too narrow.", "r²SCAN+U can choose the wrong magnetic order, or give one to a crystal that really has none."], "caution": "Some of these results are doubtful; see the notes after them.", "structure": {"cell": {"a": 6.493, "b": 7.298, "c": 10.683, "alpha": 72.74, "beta": 73.56, "gamma": 69.41}, "sites": [["K", "2i", 0.2091, 0.2484, 0.1004], ["K", "2i", 0.2643, 0.7386, 0.4237], ["Fe", "2i", 0.2489, 0.0246, 0.7512], ["H", "2i", 0.1561, 0.4245, 0.712], ["H", "2i", 0.2748, 0.6498, 0.857], ["H", "2i", 0.352, 0.3288, 0.7945], ["H", "2i", 0.3656, 0.6774, 0.7023], ["S", "2i", 0.2523, 0.7763, 0.075], ["S", "2i", 0.2706, 0.2265, 0.4165], ["O", "2i", 0.0727, 0.3669, 0.3645], ["O", "2i", 0.0997, 0.8799, 0.184], ["O", "2i", 0.143, 0.6561, 0.0424], ["O", "2i", 0.1967, 0.0991, 0.5475], ["O", "2i", 0.2352, 0.7256, 0.7711], ["O", "2i", 0.2864, 0.31, 0.7292], ["O", "2i", 0.3066, 0.9336, 0.9555], ["O", "2i", 0.4017, 0.0904, 0.3211], ["O", "2i", 0.4158, 0.3338, 0.4295], ["O", "2i", 0.4618, 0.6495, 0.1215]], "relaxed_in": "r²SCAN+U (U = 2.5 eV on Fe)", "starting_structure": "a calculated one from the Materials Project"}, "values": {"refractive_index_at_long_wavelengths": 1.58, "electronic_permittivity": 2.5, "refractive_index_at_589_nm": 1.59, "refractive_index_at_589_nm_by_polarisation": {"at 7° from b": 1.58, "nearly perpendicular to the ab plane": 1.6, "nearly perpendicular to the bc plane": 1.6}, "birefringence_at_long_wavelengths": 0.022, "birefringence_at_589_nm": 0.023, "abbe_number": 70, "onset_of_direct_absorption_at_1_per_μm_eV": 5.7, "onset_above_band_gap_eV": 1.35, "onset_of_direct_absorption_at_10_per_μm_eV": 6.28, "direct_absorption_at_589_nm_per_μm": 0, "efficiency_of_an_ideal_solar_cell_0.5_μm_thick_by_direct_absorption_percent": 0.0}, "ground_state": {"method": "r²SCAN+U", "program": "dft", "energy_above_hull_meV_per_atom": 0, "magnetic_order": "antiferromagnetic"}, "notes_on_the_results": {"notes": ["Every transition is moved up by 0.70 eV, which makes the least direct gap 4.35 eV, as in HSE06. That is also its band gap, to within 0.02 eV.", "The transition across r²SCAN+U's least direct gap, at the zone-boundary point k = (0.5, 0.5, 0), is forbidden or nearly so: its Kane energy 2|p|²/m is under 0.01 eV. No transition at that point up to 3.0 eV higher has a mean Kane energy of 1 eV.", "Direct absorption that is under 1 per μm, but can still matter in a thick piece, begins at the least direct gap of 4.35 eV.", "Some polarisation reaches 1 per μm at 5.66 eV, but from 5.82 to 6.11 eV none does, and only at 6.36 eV do they all. The first polarisation lies at 44° from c and the last at 11° from b, 86° apart. In between, the strongest absorption falls back to 0.04 per μm, at 6.02 eV.", "Up to 11 eV, the mean ε₂, smoothed, has peaks of 0.52 at 6.3 eV and 0.32 at 7.1 eV.", "A weaker band lies below the main absorption, and the onset at 1 per μm may be either's."]}, "run_times": {"this_property": ["HSE06 single point with band energies (38 atoms, 18 k-points, bands at 6 k-points, spin-polarised): 3.0 min on 16 vCPUs (AMD EPYC).", "r²SCAN+U single point with independent-particle optics, 2 runs (38 atoms, 90 k-points, spin-polarised): 5.0 min (1 k-point for the optics, 71 empty bands) and 31 min (111 empty bands) on 16 vCPUs (AMD EPYC).", "Together these used 10 vCPU-hours."]}}